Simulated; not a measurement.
{"film": "amorphous In–Ga–Zn oxide (In:Ga:Zn = 1:3:6)", "defect": "one H in an oxygen vacancy", "method": "Plane-wave PAW DFT in VASP 6.6.1, with the potentials In_d, Ga_d_GW, Zn, O and H, at 450 eV, in a periodic amorphous cell of about 72 metal atoms, made self-consistent at the one k-point (¼, ¼, ¼). Each run begins with a rough one in PBEsol, which in a charged cell gives a BRMIX warning, as it starts from neutral atoms. Every run is a single point at a structure that r²SCAN relaxed in our DFT code, in a cell that a learned potential had quenched. A defect's structure is a minimum from a search about one site. It needn't be the lowest there, nor its charge the stable one. The cell has one defect for about 100 O, and a uniform background cancels any charge. Its O are matched to the perfect film's by the least movement, which also names any vacant site, and a distance from the defect is from the nearest of that site and its H. r²SCAN and LAK are meta-GGAs, and HSE06 is a screened hybrid. A quadrupole coupling, as NMR sees it, is C_Q = eQV_zz/h, where V_zz is the largest principal value in size of the electric field gradient at the nucleus, with the atoms at rest and no spin. η is that tensor's asymmetry, from 0 to 1, and near 1 the sign of C_Q means little. Q is 2.85783 for ²H, −25.58 for ¹⁷O, 772 for ¹¹⁵In, 107 for ⁷¹Ga and 122 for ⁶⁷Zn, in mb (Pyykkö, Mol. Phys. 116, 1328, 2018), the last good to 8%. The cores are frozen, so their polarisation is left out. The atoms described are any H, any hydroxyl's O, the nearest metal to any H on metal and, where electrons are trapped, the nearby metal or pair of metals whose spheres gain most s electrons in r²SCAN. Beside an H, those must also match the metals that hold the electrons in our DFT code. If that leaves no O or no metal, the most changed one is added, which is that within 4 Å whose 1s level the defect moves most, up or down. In, Ga and Zn count as bonded to O within 2.65, 2.35 and 2.5 Å, and to H within 2.45, 2.2 and 2.25, and H to O within 1.3.", "film's_making": "The film is modelled by 8 cubic, periodic and stoichiometric cells of 154 atoms, with no surface and no hydrogen of their own. A learned potential cooled each from a melt, at 10 K/ps from 1,900 to 700 K, at no pressure. r²SCAN relaxed the cells to zero pressure, though a cube keeps a shear stress of about 1 GPa, and aged them: it put a vacancy (neutral, and +2) or a proton at each O, or a hydride beside each metal atom, relaxed, undid that and relaxed again, and kept any form that was over 0.04 eV lower with no O–O or metal–metal bond. A wider search can still find lower ones. A sputtered or ALD film isn't made so, and its structure may differ.", "known_errors": "Against PySCF's r²SCAN with all electrons in 11 small molecules, the gradients at In, Ga and Zn were on average 10 to 12% too small with the usual potentials, and 2 to 4% with semicore ones, which free the next s and p shells. With either they were about 4% too small at O, and 3% too large at H. In four cells of amorphous InGaZnO₄, semicore potentials raised In's by 10%, Ga's by 9% and Zn's by 4%. No value here is corrected for that. In five defects' cells with the usual potentials, a cutoff of 600 eV or four k-points moved an element's in r²SCAN by under 1% on average. No larger cell was tried, and no second code has repeated a film.", "lab_check": "Against seven measured couplings of Zn, Ga and O in crystalline oxides and hydroxides, r²SCAN's median miss was 20%, which misses our bar of 15%, LAK's 20% and HSE06's 18%. r²SCAN's were 20 to 26% too small at three Ga, 43% at the one Zn, and up to 17% too large at three O. With semicore potentials, which we tried afterwards, its median miss was 18%. We found none at In or H, or in a film.", "series": "Quadrupole couplings: single H atoms in oxygen vacancies in amorphous In–Ga–Zn oxide (In:Ga:Zn = 1:3:6)", "cell": {"name": "cell 7, site 91", "atoms_with_no_defect": "In7 Ga21 Zn42 O84", "side_Å": 12.59, "film's_density_g/cm³": 5.44}, "charge": "+1", "hydrogen_is": "H on metal", "metals_about_the_vacant_site_in_the_perfect_film": "Zn4", "atoms_within_4_Å_of_the_defect_or_described_below,_by_their_numbers_in_this_cell,_xyz_in_Å": "the vacant site: -0.25 -0.51 -0.20; H 153: 0.00 0.00 0.00; Zn 63: 0.35 0.68 -1.45; Zn 67: 0.91 0.27 1.39; Zn 48: 0.66 -2.37 -1.94; Zn 41: -3.02 -0.12 0.08; O 148: 1.99 -1.26 1.63; O 100: -0.64 2.42 -1.45; O 145: 2.22 -1.44 -1.55; O 80: -0.50 0.21 -3.11; O 99: -0.07 0.52 3.07; O 79: 2.17 1.83 1.39; O 77: -3.10 -1.28 -1.52; O 111: -1.07 -2.53 -2.61; O 109: -2.87 -1.05 1.73; O 129: 2.03 1.59 -2.07; O 83: -2.86 1.76 0.06; Ga 11: -2.00 -0.91 -3.16; Zn 69: 3.02 -1.86 0.17; Zn 52: 2.97 2.05 -0.39; Zn 43: -1.64 3.26 -0.08; O 141: -0.34 3.58 1.46; Zn 68: -0.83 2.40 2.94; In 0: -1.98 -0.29 3.44", "nuclei": [{"nucleus": "²H of atom 153", "is": "an H on metal", "neighbours_(and_how_many_O_each_metal_has)": "Zn at 1.64 Å (3 O), Zn at 1.69 Å (3 O); nearest O at 2.87 and 2.89 Å", "C_Q_MHz": {"r²SCAN": 0.065, "LAK": 0.067, "HSE06": 0.067}, "η": {"r²SCAN": 0.44, "LAK": 0.42, "HSE06": 0.44}}, {"nucleus": "¹⁷O of atom 145", "is": "the most changed O within 4 Å", "neighbours_(and_how_many_O_each_metal_has)": "Zn at 1.86 Å (3 O), Ga at 1.86 Å (4 O), Zn at 1.95 Å (4 O)", "from_the_defect_Å": 2.97, "in_the_perfect_film": "Ga at 1.83 Å (4 O), Zn at 1.93 Å (4 O), Zn at 1.93 Å (4 O)", "moved_from_there_Å": 0.06, "in_the_perfect_film_in_r²SCAN": {"C_Q_MHz": 4.0, "η": 0.46}, "C_Q_MHz": {"r²SCAN": 4.23, "LAK": 4.08, "HSE06": 4.36}, "η": {"r²SCAN": 0.1, "LAK": 0.12, "HSE06": 0.07}}, {"nucleus": "⁶⁷Zn of atom 63", "is": "the nearest metal to an H on metal", "neighbours": "O at 1.93, 2.00 and 2.01 Å; H at 1.64 Å; nearest metal Zn at 2.93 Å", "from_the_defect_Å": 1.64, "in_the_perfect_film": "O at 1.93, 1.94, 1.99 and 2.00 Å; nearest metal Zn at 2.83 Å", "moved_from_there_Å": 0.16, "in_the_perfect_film_in_r²SCAN": {"C_Q_MHz": -14.4, "η": 0.68}, "C_Q_MHz": {"r²SCAN": -13.2, "LAK": -13.6, "HSE06": -14.3}, "η": {"r²SCAN": 0.33, "LAK": 0.33, "HSE06": 0.34}}], "other_atoms_within_4_Å": {"columns": "the atom (and its neighbours), its distance from the defect in Å, C_Q in MHz in the perfect film in r²SCAN, the same here in r²SCAN, LAK and HSE06, and η here in r²SCAN", "rows": ["Zn 67 (3 O and 1 H, was 4 O) 1.69 15.4 -10.4 -10.2 -10.4 0.66", "Zn 48 (3 O, was 4 O) 2.71 28.0 50.4 51.0 51.4 0.72", "Zn 41 (4 O) 2.81 9.4 39.1 39.8 39.6 0.22", "O 148 (InZn2) 2.87 4.46 4.77 4.30 5.06 0.41", "O 100 (InZn3) 2.89 -1.28 -1.32 -1.24 -1.37 0.86", "O 80 (GaZn3) 3.01 3.08 4.14 4.00 4.22 0.33", "O 99 (InZn3) 3.11 1.16 1.51 1.45 -1.61 0.99", "O 79 (GaZn3) 3.16 1.19 0.90 0.85 0.98 0.66", "O 77 (Ga2Zn2) 3.23 3.46 3.31 3.18 3.38 0.72", "O 111 (GaZn3) 3.25 2.37 1.58 1.44 1.64 0.51", "O 109 (InGaZn) 3.30 5.49 5.05 4.59 5.29 0.09", "O 129 (InGaZn2) 3.31 -3.51 -3.63 -3.48 -3.76 0.52", "O 83 (GaZn2) 3.36 5.05 5.11 4.76 5.31 0.24", "Ga 11 (5 O) 3.46 -7.9 8.3 8.3 8.7 0.78", "Zn 69 (4 O) 3.55 18.4 17.4 17.6 17.8 0.40", "Zn 52 (4 O) 3.63 27.8 27.8 28.3 28.1 0.46", "Zn 43 (4 O) 3.65 25.0 25.3 25.6 25.9 0.77", "O 141 (GaZn3) 3.88 2.83 2.94 2.81 3.05 0.60", "Zn 68 (4 O) 3.88 16.6 17.1 17.3 17.2 0.64", "In 0 (4 O) 3.98 -272 -275 -270 -293 0.78"]}, "run_times": ["r²SCAN ground state, with core levels and field gradients, in VASP, 2 runs (154 atoms): 504 to 538 s each on 16 vCPUs (AMD EPYC, Intel Xeon).", "LAK ground state, with core levels and field gradients, in VASP (154 atoms): 827 s on 16 vCPUs (AMD EPYC).", "HSE06 ground state, with core levels and field gradients, in VASP (154 atoms): 2,153 s on 16 vCPUs (AMD EPYC)."]}